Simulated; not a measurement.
{"fragment": "SiCl4", "formula": "SiCl4", "face": "HfSi(210)", "about": "Part of a network of reactions for the thermal atomic layer deposition of HfSi on itself. The slab was cut from the crystal at rev-vdW-DF2's lattice (a = 6.878, b = 3.778, c = 5.234 Å), and is 6.0 Å thick, with its lowest 42% of atoms held and Si outermost. In rev-vdW-DF2 it had the lowest surface energy of 39 endings of 9 low-index faces that aren't polar, each in its smallest cell, at chemical potentials midway between those of the film's equilibria with its two neighbouring solids. In rev-vdW-DF2's tests of this slab with Cl, CO and an adatom, a finer k-mesh than the energies' moved an energy of adsorption by up to 0.004 eV (0.2%), a wider cell (where the site was the same) by 0.009 eV (0.5%), and more held layers by 0.07 eV (4.1%), where the percentages are of those energies' mean size.", "method": "Plane-wave PAW DFT. rev-vdW-DF2 made the structures and vibrations, from starts that learned potentials proposed, and r²SCAN+rVV10, optB88-vdW and RPBE are single points on those structures. optB88-vdW is close kin to rev-vdW-DF2, so their agreement shows little, and RPBE has no dispersion, so it binds large fragments too weakly. A star marks what is adsorbed. Each fragment is alone in its cell on a clean face, where a film that grows is crowded and rough. Energies are electronic, with no zero-point energy unless they say so. The slab is Hf24Si24, with its lowest 20 atoms held, in a cell of 1.07 nm² by 25 Å, with a dipole correction. Its k-mesh is 2×2 shifted for structures and 3×3 for energies, which are extrapolated from a Gaussian smearing of 0.2 eV. Each energy had a search for lower electronic states. rev-vdW-DF2's also tested for a magnet, and the other methods have spin only where it found one. Free molecules and solids were relaxed in rev-vdW-DF2 too, in cells and meshes of their own, and each method has one cutoff for them and the slab. Atoms count as bonded within 1.22 times the sum of their covalent radii plus 0.1 Å, and hollows of different stacking aren't told apart. Wavenumbers are with the slab held still, so by the reduced mass the stretch of a bond to one of its atoms is too low, by up to about half where that atom is much the lighter.", "search": "The learned potential PET-MAD relaxed 112 starts, which were made by bringing the free molecule down onto the face, so a form that lies behind a barrier isn't among them. It then tried 96 changes to the lowest. Another learned potential relaxed 144 more starts. DFT relaxed 5 of the proposed structures.", "known_errors": ["Against 9 binding energies of H, O and small molecules on Ru, Rh and Ir, derived from measurements, the mean absolute error was 0.33 eV (29% of the mean size) in rev-vdW-DF2, 0.49 (43%) in r²SCAN+rVV10, 0.33 (29%) in optB88-vdW and 0.29 (25%) in RPBE. In rev-vdW-DF2, all of them were too strong. RPBE's error is mostly that of NH₃ and two alkanes, which it binds too weakly or not at all. In rev-vdW-DF2, 7 differences between them of over 0.2 eV (0.61 on average) were 25% off, and 100% had the right sign. So rev-vdW-DF2 missed our pass mark (0.2 eV and 25%, with differences under 50% off and 85% right in sign). Trends between faces are barely tested. No measured case had a halogen, a precursor or a large ligand, or was on Mo or a compound.", "A random 75 early fragments were searched again, about three times as hard and from another seed. In rev-vdW-DF2 that found a state over 0.1 eV lower (3% of a mean formation energy) in 6 of them, by at most 0.8 eV. The larger ones among them had had about 50 to 65 starts on PET-MAD, where later ones have 112."], "adsorption_energy_eV": {"reaction": "SiCl4(g) → SiCl4*", "rev-vdW-DF2": -0.64, "r²SCAN+rVV10": -0.68, "optB88-vdW": -0.73, "RPBE": 0.19, "range": "0.92 eV, 164% of their mean size (0.09 eV without RPBE)", "signs": "differ, but only by RPBE's"}, "formation_energy_eV": {"reaction": "4 HCl(g) + SiH4(g) → SiCl4* + 4 H2(g)", "rev-vdW-DF2": -3.8, "r²SCAN+rVV10": -4.0, "optB88-vdW": -3.99, "RPBE": -2.56, "range": "1.44 eV, 40% of their mean size (0.20 eV without RPBE)", "signs": "agree"}, "desorption": {"about": "Whole, by detailed balance with an ideal gas, assuming that every collision sticks with no barrier, on 15 sites a nm². It may react sooner. The adsorbate's atoms vibrate harmonically on a rigid slab, with imaginary modes and those under 50 cm⁻¹ raised to that, which understates the entropy of what is loosely bound.", "°C": [200, 300, 400], "rev-vdW-DF2_zero_point_change_on_adsorbing_eV": 0.01, "free_energy_of_adsorption_at_10_Pa_eV": {"rev-vdW-DF2": [0.55, 0.78, 1.01], "r²SCAN+rVV10": [0.51, 0.74, 0.97], "optB88-vdW": [0.46, 0.69, 0.92]}, "log10_rate_constant_per_s": {"rev-vdW-DF2": [9.6, 10.6, 11.3], "r²SCAN+rVV10": [9.2, 10.3, 11.0], "optB88-vdW": [8.6, 9.8, 10.6], "range": [1.0, 0.8, 0.7]}, "unbound_at_this_structure_or_too_weakly_bound_for_a_rate_in": ["RPBE"]}, "in_rev-vdW-DF2": {"bonded": "Cl to 1 Hf", "bonds_to_the_slab_Å": {"Cl4–Hf(s)": [2.79]}, "own_bonds_Å": {"Cl1–Si2": 2.04, "Si2–Cl3": 2.04, "Si2–Cl4": 2.09, "Si2–Cl5": 2.03}, "bader_charge_e": -0.11, "bader_charges_e": {"Cl1": -0.75, "Si2": 2.82, "Cl3": -0.71, "Cl4": -0.76, "Cl5": -0.72}, "work_function_eV": {"clean": 4.4, "with_it": 3.98}, "d_band_centre_of_the_bonded_atoms_when_clean_eV": 1.36, "largest_move_of_a_slab_atom_Å": 0.06, "wavenumbers_cm-1": "20 26 27 46 51 78 137 155 196 202 213 363 524 586 593", "poses_and_their_eV_above_it_on_the_structures_mesh": [["Cl to 1 Hf", 0.0], ["Cl to 1 Hf", 0.02]], "structure_Å": "Cl1 0.00 0.00 2.64; Si2 -1.37 1.22 3.52; Cl3 -1.89 0.48 5.34; Cl4 -3.13 1.25 2.39; Cl5 -0.65 3.11 3.73; Hf(s) -2.89 1.56 -0.38"}, "run_times": ["a search for a fragment's poses with the learned potential PET-MAD (53 atoms): 413 s on 16 vCPUs (Intel Xeon).", "relaxations with a learned potential, and not DFT (53 atoms): 14 s on one shared H100.", "rev-vdW-DF2 relaxation of a slab, 6 runs (48 to 53 atoms): 69 to 212 s each on 16 vCPUs (AMD EPYC, Intel Xeon).", "rev-vdW-DF2 single point on a slab, with a search for lower electronic states, 3 runs (48 to 53 atoms): 46 to 309 s each on 16 vCPUs (AMD EPYC).", "r²SCAN+rVV10 single point on a slab, with a search for lower electronic states, 2 runs (48 to 53 atoms): 94 to 206 s each on 16 vCPUs (AMD EPYC, Intel Xeon).", "optB88-vdW single point on a slab, with a search for lower electronic states, 2 runs (48 to 53 atoms): 55 to 82 s each on 16 vCPUs (Intel Xeon).", "RPBE single point on a slab, with a search for lower electronic states, 2 runs (48 to 53 atoms): 33 to 41 s each on 16 vCPUs (AMD EPYC).", "rev-vdW-DF2 force constants of an adsorbate by finite differences in the DFT code (53 atoms): 393 s on 16 vCPUs (AMD EPYC)."]}